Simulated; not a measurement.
{"formula": "YHf2N3", "space_group": "P-3m1", "property": "Bader charges", "method": {"name": "r²SCAN, with Bader's analysis of the density", "program": "our DFT code", "known_error": "In our tests on over 100 crystals, our DFT code's and VASP's mean charges of an element differed by 0.01 e in the median, and by about 0.3 e at most, in perchlorates, where our DFT code's match a calculation with all the electrons."}, "notes": ["A Bader charge is not an oxidation state: in a salt it's usually smaller, and in an alloy it also counts how the atoms share the space.", "Our own script averages the atoms' charges, and gives any maximum of the density on a bond between two like atoms of a non-metal or metalloid to those atoms.", "Electrons between the atoms, as in an electride, count as an atom's unless the density has a maximum there.", "The values leave out spin–orbit coupling."], "structure": {"cell": {"a": 3.262, "c": 8.09}, "sites": [["Y", "1a", 0, 0, 0], ["Hf", "2d", "1/3", "2/3", 0.3379], ["N", "1b", 0, 0, 0.5], ["N", "2d", "1/3", "2/3", 0.8121]], "relaxed_in": "r²SCAN", "starting_structure": "a calculated one from the Open Quantum Materials Database"}, "values": {"mean_charges_e": {"Y": 1.75, "Hf": 2.12, "N": -2.0}, "mean_basin_volumes_Å3": {"Y": 12.9, "Hf": 11.2, "N": 13.1}}, "ground_state": {"method": "r²SCAN", "program": "our DFT code", "energy_above_hull_meV_per_atom": 16, "magnetic_order": "none"}, "run_times": {"this_property": ["Our DFT code, r²SCAN single point with Bader charges (6 atoms, 1,125 k-points): 13 s on 4 vCPUs (AMD EPYC)."]}}